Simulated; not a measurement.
{"title": "H₂O adding across the Ti–O back bond of (*O)₃TiF, on α-cristobalite SiO₂(101) with 4.9 single silanols per nm²", "sort": "addition across a back bond", "process": "chemical etching, by neutral molecules or atoms in a vacuum, with no ions, light or solvent", "equation": "(*O)₃TiF + H₂O(g) → (*O)₂TiF(OH)···*OH", "notation": "A star marks an atom that is bound to the rest of the solid, a dot a dangling bond, and (g) one molecule or atom in the gas.", "surface": "α-cristobalite SiO₂(101) with 4.9 single silanols per nm². Ti took the place of the reacting Si atom. On the reacting Ti atom, F took the place of OH.", "molecules": ["H₂O, water"], "series": [{"series": "A molecule breaks one of a surface atom's bonds (the proton's relay: none; the surface: α-cristobalite SiO₂(101) with 4.9 single silanols per nm²; the site: 1; the bond: to *O (a back bond); the atom's end groups: F; the atom's bonds to the solid: 3; the reacting element: Ti)", "what_changes": "the etchant", "here": "H₂O"}, {"series": "A molecule breaks one of a surface atom's bonds (the etchant: H₂O; the proton's relay: none; the surface: α-cristobalite SiO₂(101) with 4.9 single silanols per nm²; the site: 1; the bond: to *O (a back bond); the atom's end groups: F; the atom's bonds to the solid: 3)", "what_changes": "the reacting element", "here": "Ti"}, {"series": "A molecule breaks one of a surface atom's bonds (the etchant: H₂O; the proton's relay: none; the surface: α-cristobalite SiO₂(101) with 4.9 single silanols per nm²; the site: 1; the atom's end groups at first: F; the reacting element: Ti; the kind of bond: one to the solid; the earlier steps' gas: HF)", "what_changes": "the number of earlier steps on that atom", "here": "0, (*O)₃TiF, bond to *O (a back bond)"}], "method": {"slab": "The slab was cut from the bulk crystal, with two sheets of tetrahedra. Its lowest layers are held at the bulk's places, and their cut bonds are capped with H. Its top was annealed with the learned potential PET-MAD-S 1.6, and r²SCAN+rVV10 then chose among several forms. For this record DFT relaxed all but the 40 held atoms of the slab's 111 (TiSi₃₁H₁₅O₆₃F), in a periodic cell of 12.86 by 12.86 Å at 99° (1.63 nm²) that is 25 Å high. The cell's sides and the held atoms' places were set beforehand, with our DFT code, another plane-wave PAW code.", "dft": "Plane-wave PAW DFT in VASP 6.6.1, with a cutoff of 500 eV, the Γ point alone, Gaussian smearing of 0.01 eV and a dipole correction. Each gas is one molecule in a box, at the same cutoff. The PAW datasets are VASP's F_GW_new, H_GW, O_GW_new, Si and Ti_sv_GW, whose projectors are applied in real space on slabs. Structures were converged on r²SCAN+rVV10's own forces, to 0.03 eV/Å unless a doubt says otherwise, by our optimiser, in which a learned potential only chooses the next point. Each energy is then a single point from a fresh start, with its total moment held at a whole number. Where a closed shell on a slab had orbitals that polarise easily, or a narrow gap, a start with opposed moments was tried too, and a triplet if that won, if the gap was narrow or, in r²SCAN+rVV10, if one atom had filled and empty levels close together. A molecule with a small gap was tried at other total moments. Other methods began from r²SCAN+rVV10's moments, and on a slab kept an open shell's total. The lowest state is given, and that search can miss a lower one. The values in HSE06-D3(BJ), rev-vdW-DF2 and RPBE are such single points on r²SCAN+rVV10's structures, and not those methods' own minima or saddles. RPBE has no dispersion term, so can put a state that dispersion binds, as it does a large adsorbed molecule, far too high. Short launches in RPBE start each run, seed its spins, and print the charges of r²SCAN+rVV10's orbitals, which they then hold still. Their energies and forces, of which VASP can warn, aren't used. HSE06's exact exchange is on VASP's coarser grid (PRECFOCK = Fast), which by an estimate puts about 1% of such cases off by 0.02 to 0.05 eV, or over 10% of a small value.", "search": "Paths were searched with the potential PET-MAD (PET-MAD-S 1.6, learned from r²SCAN without spin), with D3(BJ) added. From 3 choices of reacting atoms it relaxed 174 poses with the bonds half made, tried to climb from 24 of them to saddles, and drove the bonds from 16 other starts, and found 40 paths, repeats included. 7 of the lowest paths were then tried in DFT. The record gives one that runs downhill from the gas if there is one, and otherwise the lowest, preferring those without side reactions. Each saddle has a negative curvature in DFT, and was followed down on both sides. A lower path, or another reaction altogether, may exist. Any barrier between the gas and the path's start wasn't searched for in DFT. Beside those counts, a second search from 34 new starts, with another learned potential, offered DFT two further paths. The path that is given came from it. The lowest product was also sought by a second search, from new starts.", "clusters": "A value “on a cluster” is the slab's in HSE06-D3(BJ), plus the named method's less HSE06-D3(BJ)'s on H7FO4SiTi, which is cut from each structure around the reacting atoms, with H on its 5 cut bonds. A gas is its own cluster. Those runs are PySCF's, all-electron and scalar-relativistic (X2C), with density fitting and no counterpoise correction. The functionals are in x2c-TZVPPall with added diffuse functions, and the VV10 and rVV10 terms are evaluated on densities that were converged without them. CCSD(T) is on restricted Hartree–Fock orbitals in x2c-TZVPPall, with a frozen core, and without the empty natural orbitals that MP2 and HSE06 hardly fill. MP2 adds those orbitals and the step to x2c-QZVPPall with diffuse functions, without extrapolating. Whatever the cluster leaves out, such as most of a molecule's binding by dispersion, stays the hybrid's. As a test of the cut, the change from r²SCAN+rVV10 to HSE06-D3(BJ) in the barrier differs by 0.01 eV between cluster and slab, or 1% of that value. In six steps of deposition, ωB97M-V's values on a cluster lay a mean 0.07 eV (6%) from its values on the whole slab in our DFT code, mostly binding more, and 0.19 eV (25%) for one adsorption.", "zero_point_terms": "They are harmonic, from the vibrations of 9 atoms at and around the reacting bonds, with all the others held. DFT's are from central differences of 0.03 Å, which soften the turning of an X–H, so that a free H₂'s or HF's reads up to about 200i cm⁻¹. "}, "known_errors": ["Where 17 saddles from the same search were set against experiments, mostly for small molecules on silicon and metals, r²SCAN+rVV10's energy from the gas was off by 0.38 eV on average (70% of their mean size), and too low in 16. Against seven measured activation energies of eliminations from silanes, halodisilanes and germanes in the gas, r²SCAN+rVV10 with zero-point terms was off by 0.18 eV on average (8%), and missed our mark on the changes between like reactions (0.28 eV off, or about 100% of their mean size). On those molecules ωB97M-V (7%) and CCSD(T) (5%) met our marks. The highest step of one atom's removal didn't predict the measured activation energies of eight whole etches of Si and SiO₂, and missed our mark. Three of those, all by halogens or their atoms, had a stage for which no path to a stable product was found, and the other five were off by 0.8 eV on average (about 80%). These checks, and any counts of repeated searches, are from calculations in our DFT code, another code. The quickest 26 of 28 steps that were searched afresh in both codes had the same sort of outcome, though in one a search found only a part of the path. Their r²SCAN+rVV10 barriers and other energies differed by a mean 0.018 eV (under 2%), and by at most 0.05 eV but for two reaction energies (0.13 and 0.28 eV), whose searches probably found different products. The other 2 weren't compared.", "In a random 44 steps with a whole barrier, a harder search from another seed moved that by a mean 0.04 eV (3%), and lowered no highest saddle by over 0.05 eV, but in two it found only a barrier 0.3 or 0.5 eV (5 or 48%) higher. Of eight with a partial or stray path, it lowered one by 1.05 eV (75% of those barriers' mean). Of 11 with no barrier, it gave a saddle in one. ", "Energies are electronic ones, extrapolated to no smearing, with no zero-point, thermal or entropy terms and no spin–orbit coupling. They hold for this slab and coverage, and the slab's size wasn't varied for this case."], "reacting_bonds": {"mechanism_searched": "The reacting Ti atom gains OH, and its O gains H. The learned potential found no product in which those two stay apart, so they may keep a dative bond (···).", "site_and_mechanism": "directly", "bonds_to_form": ["Ti81–O112", "O85–H113"], "bonds_to_break": ["O112–H113"], "bonds_free_to_break_or_stay": ["Ti81–O85"]}, "outcome": "One saddle was found on the path.", "values": [{"quantity": "barrier", "definition": "The energy of the saddle less that of the adsorbed complex. The path itself starts 0.04 eV above the latter, and no barrier between those two was calculated.", "eV": {"r²SCAN+rVV10": 0.7, "CCSD(T) on a cluster": 0.82, "HSE06-D3(BJ)": 0.7, "rev-vdW-DF2": 0.67, "RPBE": 0.58, "ωB97M-V on a cluster": 0.79}, "agreement": "The slab's 3 methods with dispersion span 0.03 eV, or 4% of r²SCAN+rVV10's value.", "zero_point_term_to_add_eV": {"r²SCAN+rVV10": -0.14}}, {"quantity": "saddle's energy from the gas", "definition": "The energy of the saddle less that of the reactants apart. It's negative where the saddle lies below the gas's level.", "eV": {"r²SCAN+rVV10": -0.04, "CCSD(T) on a cluster": 0.16, "HSE06-D3(BJ)": 0.12, "rev-vdW-DF2": 0.07, "RPBE": 0.56, "ωB97M-V on a cluster": 0.15}, "agreement": "The slab's 3 methods with dispersion disagree on the sign, and span 0.16 eV. RPBE, without dispersion, has the opposite sign to r²SCAN+rVV10. CCSD(T) on a cluster has the opposite sign to r²SCAN+rVV10. ωB97M-V on a cluster has the opposite sign to r²SCAN+rVV10.", "zero_point_term_to_add_eV": {"r²SCAN+rVV10": -0.02}}, {"quantity": "reverse barrier", "definition": "The energy of the saddle less that of the path's end.", "eV": {"r²SCAN+rVV10": 0.19, "CCSD(T) on a cluster": 0.28, "HSE06-D3(BJ)": 0.2, "rev-vdW-DF2": 0.14, "RPBE": 0.14, "ωB97M-V on a cluster": 0.28}, "agreement": "The slab's 3 methods with dispersion span 0.06 eV, or 32% of r²SCAN+rVV10's value.", "zero_point_term_to_add_eV": {"r²SCAN+rVV10": -0.1}}, {"quantity": "adsorption energy", "definition": "The energy of the adsorbed complex less that of the reactants apart. It's negative where the gas binds, before it reacts. Only places near the reacting sites were searched.", "eV": {"r²SCAN+rVV10": -0.74, "CCSD(T) on a cluster": -0.66, "HSE06-D3(BJ)": -0.58, "rev-vdW-DF2": -0.59, "RPBE": -0.02, "ωB97M-V on a cluster": -0.64}, "agreement": "The slab's 3 methods with dispersion agree on the sign, and span 0.16 eV, or 22% of r²SCAN+rVV10's value.", "zero_point_term_to_add_eV": {"r²SCAN+rVV10": 0.12}}, {"quantity": "reaction energy", "definition": "The energy of the path's end less that of the reactants apart. It's negative where the step releases energy. The product is the minimum in which this path ends, and may not be the lowest.", "eV": {"r²SCAN+rVV10": -0.23, "CCSD(T) on a cluster": -0.11, "HSE06-D3(BJ)": -0.07, "rev-vdW-DF2": -0.06, "RPBE": 0.42, "ωB97M-V on a cluster": -0.13}, "agreement": "The slab's 3 methods with dispersion agree on the sign, and span 0.17 eV, or 74% of r²SCAN+rVV10's value. RPBE, without dispersion, has the opposite sign to r²SCAN+rVV10.", "zero_point_term_to_add_eV": {"r²SCAN+rVV10": 0.08}}, {"quantity": "reaction energy to the lowest product found", "definition": "The same equation's energy, to the lowest product of a separate search over sites and conformers, which a learned potential proposed and DFT relaxed. No path to that product was calculated. This case's series take this value. Its route or site: directly. In it O57 is bonded to H113, Si53 and Ti81; Ti81 is bonded to F111, O78, O112, O85 and O57; O112 is bonded to H114 and Ti81; H113 is bonded to O57.", "eV": {"r²SCAN+rVV10": -0.49, "HSE06-D3(BJ)": -0.32, "rev-vdW-DF2": -0.4, "RPBE": 0.14}, "agreement": "The slab's 3 methods with dispersion agree on the sign, and span 0.17 eV, or 35% of r²SCAN+rVV10's value. RPBE, without dispersion, has the opposite sign to r²SCAN+rVV10."}], "rate_constants": {"about": "log₁₀ of rates in s⁻¹ over one saddle at one site, by harmonic transition-state theory. Each takes its method's energies, and r²SCAN+rVV10's quantum vibrations of the atoms that the zero-point terms cover, with those under 50 cm⁻¹ raised to that. The spread is that of the methods with dispersion. It isn't the whole error, since tunnelling, other paths, anharmonic motion and the other atoms' entropy are left out. None is given where a barrier is too low for the theory, or from a molecule that the method binds by under 3kT. They haven't been checked against measurements, and aren't rates of growth or etching.", "tables": [{"of": "From the gas over the saddle. It's for a free site and an ideal gas at 1 Torr, and holds while adsorbed molecules mostly desorb again. None is given where they would mostly fill the site.", "rates": [{"celsius": 25, "log10_per_second": {"r²SCAN+rVV10": null, "CCSD(T) on a cluster": -0.1, "HSE06-D3(BJ)": 0.6, "rev-vdW-DF2": 1.4, "RPBE": -6.8, "ωB97M-V on a cluster": 0.1}}, {"celsius": 250, "log10_per_second": {"r²SCAN+rVV10": 2.7, "CCSD(T) on a cluster": 0.8, "HSE06-D3(BJ)": 1.2, "rev-vdW-DF2": 1.7, "RPBE": -3.0, "ωB97M-V on a cluster": 0.9}, "spread_in_decades": 1.9}, {"celsius": 600, "log10_per_second": {"r²SCAN+rVV10": 2.6, "CCSD(T) on a cluster": 1.4, "HSE06-D3(BJ)": 1.7, "rev-vdW-DF2": 1.9, "RPBE": -0.9, "ωB97M-V on a cluster": 1.5}, "spread_in_decades": 1.2}]}, {"of": "From the adsorbed complex over the saddle. The molecule can desorb instead, so this doesn't rank gases by how readily they react.", "rates": [{"celsius": 25, "log10_per_second": {"r²SCAN+rVV10": 3.2, "CCSD(T) on a cluster": 1.2, "HSE06-D3(BJ)": 3.2, "rev-vdW-DF2": 3.8, "RPBE": null, "ωB97M-V on a cluster": 1.8}, "spread_in_decades": 2.6}, {"celsius": 250, "log10_per_second": {"r²SCAN+rVV10": 7.4, "CCSD(T) on a cluster": 6.3, "HSE06-D3(BJ)": 7.4, "rev-vdW-DF2": 7.8, "RPBE": null, "ωB97M-V on a cluster": 6.6}, "spread_in_decades": 1.5}, {"celsius": 600, "log10_per_second": {"r²SCAN+rVV10": 9.7, "CCSD(T) on a cluster": 9.0, "HSE06-D3(BJ)": 9.7, "rev-vdW-DF2": 9.9, "RPBE": null, "ωB97M-V on a cluster": 9.2}, "spread_in_decades": 0.9}]}, {"of": "Backwards from the path's end over the saddle.", "rates": [{"celsius": 25, "log10_per_second": {"r²SCAN+rVV10": 11.2, "CCSD(T) on a cluster": 9.7, "HSE06-D3(BJ)": 11.1, "rev-vdW-DF2": null, "RPBE": null, "ωB97M-V on a cluster": 9.7}}, {"celsius": 250, "log10_per_second": {"r²SCAN+rVV10": 11.9, "CCSD(T) on a cluster": 11.0, "HSE06-D3(BJ)": 11.8, "rev-vdW-DF2": null, "RPBE": null, "ωB97M-V on a cluster": 11.0}}, {"celsius": 600, "log10_per_second": {"r²SCAN+rVV10": 12.3, "CCSD(T) on a cluster": 11.8, "HSE06-D3(BJ)": 12.2, "rev-vdW-DF2": null, "RPBE": null, "ωB97M-V on a cluster": 11.8}}]}]}, "states": {"about": "All of these are r²SCAN+rVV10's, unless a key names another method. An atom's number is its place in the cell, and a bonded neighbour is any atom within about 1.3 times the sum of the covalent radii, which at a saddle can be a mere contact. Energies count from the surface before the step, with any arriving gas far away. An imaginary wavenumber is from DFT's curvature along a direction that the optimiser's model gave, so its size is roughly a lower limit. Stiff vibrations are the harmonic ones above 1300 cm⁻¹, of the atoms around the reacting bonds alone. A slab's gap and edges are those of the whole thin slab at its k-points, surface states and underside included, so they aren't the material's own. Where a molecule has no bound empty level, its LUMO is a state of its box. The dipole is the whole cell's, and is positive where its positive end is on top. Bader's charges are from VASP's smooth valence density, in basins that critic2 found, and in tests lay up to 0.23 e from those of our DFT code (about 6% of Si's, and 10% of H's). ", "in_order": [{"state": "the surface before the step", "is": "a minimum", "lengths_Å": {"Ti81–O85": 1.79}, "bonded_neighbours_Å": {"Ti81": "F111 1.76, O85 1.79, O57 1.80, O78 1.80", "O85": "Si61 1.62, Ti81 1.79"}, "bader_charges_e": {"Ti81": 2.33, "O85": -1.37}, "gap_eV": {"r²SCAN+rVV10": 4.97, "HSE06-D3(BJ)": 6.39}, "band_edges_from_the_vacuum_eV": {"r²SCAN+rVV10": {"highest_filled": -8.26, "lowest_empty": -3.3}, "HSE06-D3(BJ)": {"highest_filled": -9.16, "lowest_empty": -2.77}}, "dipole_e_Å": -0.08, "angles_deg": {"Ti81–O85–Si61": 143}}, {"state": "the arriving gas", "is": "a molecule of H₂O", "lengths_Å": {"O112–H113": 0.96}, "stiff_vibrations_per_cm": [1629, 3778, 3882], "bonded_neighbours_Å": {"O112": "H113 0.96, H114 0.96", "H113": "O112 0.96"}, "bader_charges_e": {"O112": -1.25, "H113": 0.62}, "homo_lumo_gap_eV": {"r²SCAN+rVV10": 7.19, "HSE06-D3(BJ)": 7.95}}, {"state": "the adsorbed complex", "is": "a minimum off the path, the lowest that was found with the gas whole, which may lie at another site", "energy_eV": -0.74, "lengths_Å": {"O112–H113": 0.98, "O112–Ti81": 2.17, "H113–O77": 1.76}, "stiff_vibrations_per_cm": [1604, 3481, 3750], "bonded_neighbours_Å": {"O77": "Si83 1.63, Si53 1.64", "Ti81": "O85 1.81, O57 1.81, O78 1.81, O112 2.17, F111 1.86", "O112": "H114 0.97, H113 0.98, Ti81 2.17", "H113": "O112 0.98"}, "bader_charges_e": {"O77": -1.62, "Ti81": 2.36, "O112": -1.31, "H113": 0.69, "sum over the atoms from the gas": 0.05}, "gap_eV": {"r²SCAN+rVV10": 4.59, "HSE06-D3(BJ)": 6.01}, "dipole_e_Å": -0.06}, {"state": "the path's start", "is": "a minimum", "energy_eV": -0.7, "lengths_Å": {"Ti81–O112": 2.29, "O85–H113": 3.01, "O112–H113": 0.97, "Ti81–O85": 1.81}}, {"state": "the saddle", "is": "a saddle", "energy_eV": -0.04, "lengths_Å": {"Ti81–O112": 1.99, "O85–H113": 1.15, "O112–H113": 1.27, "Ti81–O85": 2.03}, "angles_deg": {"H113–O112–Ti81": 78, "O85–Ti81–O112": 67, "O112–H113–O85": 135, "Ti81–O85–H113": 79}, "imaginary_wavenumber_per_cm": 818, "stiff_vibrations_per_cm": [1863, 3824], "bonded_neighbours_Å": {"Ti81": "O78 1.79, O57 1.79, O112 1.99, O85 2.03, F111 1.84", "O85": "H113 1.15, Si61 1.63, Ti81 2.03", "O112": "H114 0.96, Ti81 1.99", "H113": "O85 1.15"}, "bader_charges_e": {"Ti81": 2.35, "O85": -1.47, "O112": -1.25, "H113": 0.67, "sum over the atoms from the gas": 0.07}, "gap_eV": {"r²SCAN+rVV10": 4.35, "HSE06-D3(BJ)": 5.79}, "dipole_e_Å": -0.02}, {"state": "the path's end", "is": "a minimum", "energy_eV": -0.23, "lengths_Å": {"Ti81–O112": 1.87, "O85–H113": 0.98, "O112–H113": 1.82, "Ti81–O85": 2.15}, "stiff_vibrations_per_cm": [3536, 3828], "bonded_neighbours_Å": {"Ti81": "O57 1.80, O78 1.81, O112 1.87, O85 2.15, F111 1.85", "O85": "H113 0.98, Si61 1.65, Ti81 2.15", "O112": "H114 0.96, Ti81 1.87", "H113": "O85 0.98"}, "bader_charges_e": {"Ti81": 2.35, "O85": -1.48, "O112": -1.23, "H113": 0.72, "sum over the atoms from the gas": 0.13}, "gap_eV": {"r²SCAN+rVV10": 4.45, "HSE06-D3(BJ)": 5.9}, "dipole_e_Å": -0.05}]}, "structures": {"about": "Positions in Å of the reacting groups and the atoms that hold them, with the vacuum along +z. The minima and saddles are r²SCAN+rVV10's. The slab is periodic in its plane, so two bonded atoms may be printed a cell apart.", "the path's start": "O57 5.22 11.09 11.66; Si61 7.45 14.06 11.84; O78 3.52 13.11 12.46; Ti81 5.01 12.25 13.04; O85 6.48 13.30 12.89; F111 4.96 10.99 14.34; O112 4.52 13.63 14.81; H113 4.16 14.44 14.43; H114 5.28 13.89 15.34", "the saddle": "O57 5.27 11.03 11.70; Si61 7.46 14.10 11.83; O78 3.52 13.07 12.51; Ti81 4.87 12.06 13.10; O85 6.42 13.35 12.84; F111 4.06 10.74 14.08; O112 5.67 12.64 14.82; H113 6.44 13.20 13.98; H114 5.94 12.04 15.52", "the path's end": "O57 5.32 11.03 11.74; Si61 7.49 14.13 11.80; O78 3.53 13.09 12.53; Ti81 4.83 12.01 13.17; O85 6.42 13.42 12.84; F111 3.89 10.67 14.00; O112 5.60 12.39 14.83; H113 6.67 13.44 13.79; H114 5.41 11.83 15.59"}, "run_times": ["search for the lowest product with the learned potential PET-MAD and D3(BJ), 2 runs (114 atoms): 393 to 547 s each on 16 vCPUs (AMD EPYC).", "search for the step's paths with the learned potential PET-MAD and D3(BJ) (114 atoms): 3,403 s on 16 vCPUs (AMD EPYC).", "starts for a second search with the learned potential PET-MAD and D3(BJ) (114 atoms): 359 s on 8 vCPUs (AMD EPYC).", "searches for saddles and their ends with a learned potential, and not DFT (114 atoms): 96 s on one shared H100.", "single points on a second search's paths with the learned potential PET-MAD and D3(BJ) (114 atoms): 117 s on 4 vCPUs (AMD EPYC).", "first guesses at the step's saddles with the learned potential PET-MAD and D3(BJ) (114 atoms): 320 s on 16 vCPUs (AMD EPYC).", "relaxations with a learned potential, and not DFT (114 atoms): 39 s on one shared H100.", "checks of the proposed structures with the learned potential PET-MAD and D3(BJ) (114 atoms): 40 s on 8 vCPUs (AMD EPYC).", "single points of a molecule or a capped cluster in HSE06-D3(BJ), ωB97M-V, r²SCAN+rVV10, in a triple-zeta basis, in PySCF, 5 runs (3 to 14 atoms): 12 to 114 s each on 8 vCPUs (AMD EPYC, Intel Xeon).", "CCSD(T) of a molecule or a capped cluster in a triple-zeta basis, with MP2 in a quadruple-zeta one, in PySCF, 4 runs (11 to 14 atoms): 255 to 450 s each on 16 vCPUs (AMD EPYC, Intel Xeon).", "CCSD(T) of a molecule or a capped cluster in a triple-zeta basis, with MP2 in a quadruple-zeta one, in PySCF (3 atoms): 6 s on 8 vCPUs (AMD EPYC)."]}